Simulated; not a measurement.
{"formula": "MnTa2Te4", "space_group": "C2/m", "property": "magnetic ground state among collinear orders", "method": {"name": "r²SCAN", "program": "dft", "known_error": "On metals of V to Ni other than oxides and halides in our tests, it told rightly whether a magnet has a net moment or is an antiferromagnet in 82 of 96, made strong magnets' net moments 14% too large on average, and gave moments to 13 of 22 that have no magnetic order. Its competing phases and elements may have used any of our builds. Put on one zero, their energies agreed within 0.13 meV per atom in nine of ten, but about one magnetic run in fifty ended in another state."}, "notes": ["The moments are spins alone, and a site's is that within a sphere whose radius is about 0.4 of its atom's shortest bond.", "The values with spin–orbit coupling rest on a further run, with no atom moved and the spins started along c. All the others leave it out.", "Plain r²SCAN's moments in the antiferromagnetic metals that we tested were about right where the measured ones are large, but 1 to 2 μB too high where those are about 2 μB or less. Plain r²SCAN also gives moments, small or large, to many metals that have no magnetic order."], "caution": "Some of these results are doubtful; see the notes after them.", "values": {"magnetic_order": "antiferromagnetic", "kind_of_order_is_decided_in_this_method": true, "net_moment_μB_per_formula_unit": 0.0, "site_moments_μB": {"Mn": [4.27, -4.27], "Ta": [0.08, -0.08]}, "with_spin_orbit": {"sizes_of_spin_moments_μB": {"Mn": 4.27}}, "without_it_on_the_same_k_points": {"sizes_of_spin_moments_μB": {"Mn": 4.27}}, "list_of_orders": [{"order": "the ground state's order (spins opposed in none of the Mn–Mn pairs at 3.74 Å, all at 6.72 Å and all at 7.89 Å)", "energy_meV_per_magnetic_atom": -14.9}, {"order": "spins opposed in none of the Mn–Mn pairs at 3.74 Å, none at 6.72 Å and all at 7.89 Å", "energy_meV_per_magnetic_atom": -13.6}, {"order": "spins opposed in half of the Mn–Mn pairs at 3.74 Å, all at 6.72 Å and 1/4 at 7.89 Å", "energy_meV_per_magnetic_atom": -8.3}, {"order": "spins opposed in half of the Mn–Mn pairs at 3.74 Å, none at 6.72 Å and 3/4 at 7.89 Å", "energy_meV_per_magnetic_atom": -8.0}, {"order": "spins opposed in all of the Mn–Mn pairs at 3.74 Å, all at 6.72 Å and half at 7.89 Å", "energy_meV_per_magnetic_atom": -5.4}, {"order": "parallel spins", "energy_meV_per_magnetic_atom": 0}]}, "structure": {"cell": {"a": 15.275, "b": 3.752, "c": 6.735, "beta": 115.69}, "sites": [["Mn", "2a", 0, 0, 0], ["Ta", "4i", 0.2541, 0, 0.3281], ["Te", "4i", 0.1031, 0, 0.4528], ["Te", "4i", 0.3552, 0, 0.02]], "relaxed_in": "r²SCAN", "starting_structure": "a calculated one from the Alexandria database"}, "ground_state": {"method": "r²SCAN", "program": "dft", "energy_above_hull_meV_per_atom": 52}, "notes_on_the_results": {"notes": ["By their coarse meshes of k-points, the list's energies can be several meV off.", "Spins are parallel out to 3.75 Å, and opposed in all of the Mn–Mn pairs at 6.74 Å and in none at 7.50 Å.", "This is the lowest state found from eight collinear starts. The list's distances and energies, per Mn, are from rougher runs with fewer k-points, on the structure relaxed from parallel spins. With the two compared states relaxed and with the full k-points, this state lies 18.8 meV per Mn below parallel spins. The list leaves out further states, from −4.5 up."]}}